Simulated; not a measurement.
{"property": "migration barrier, by several methods", "host": "TiO2", "host_structure": "anatase", "defect": "interstitial Cu", "charge": 2, "unpaired_electrons": 1, "definition": "The highest point of the lowest path that was found on which the guest can travel without end in at least one direction, counted from the defect's lowest form (a form is a relaxed local minimum), at a fixed charge and spin. As for diffusion in equilibrium, the path needn't pass through that form, though a guest that starts there has to get out of it first. The guest may take a host atom's site while that atom stays beside it (within 3.3 Å for the lowest form, unless the path has a lower one, and about 4.7 Å on the way, or 0.3 Å more in the larger cell). It leaves out the energy to form the defect, and any trapping at others. That path is r²SCAN's, for travel in all three dimensions. A rough first look in r²SCAN tried the charges +2, +1 and 0, and set aside 0, for which it had no lowest form that held its carriers. This one was taken as the lowest of the rest over part of the gap. It needn't be the stable one at a given Fermi level.", "in_every_method": "The structures are r²SCAN's, in fixed supercells on the host's r²SCAN lattice, and the other methods' values are at those. A method shares the doubts of those that it builds on. There is no zero-point, thermal or spin–orbit term, and the two functionals have no added dispersion term. The number of unpaired electrons is held. A charged cell has a uniform background, and no correction, which would nearly cancel in a barrier.", "check_against_measurements": "The only measured barriers of interstitials in oxides were of H, Li and He in TiO₂, SnO₂ and In₂O₃. The methods agreed far better with each other than with those. The search can miss a lower form or path, which no later method would mend, and a measured barrier can include trapping or be along a harder direction.", "methods": [{"method": "r²SCAN", "program": "dft", "how": "Plane-wave PAW DFT, on the host's r²SCAN lattice, with the supercell fixed and all atoms free. Forms were relaxed from many starts and joined by climbing-image elastic bands, in r²SCAN at 420 eV, in 96 sites with one mean-value k-point. The search then went on from its low forms and hops in 216 sites with one mean-value k-point. In all it took 41 relaxations and 13 bands in r²SCAN. r²SCAN's barrier is from single points on the deciding structures, at 520 eV with 2×2×2 k-points. Those runs were made earlier, and aren't among the times below.", "known_error": "It missed 5 measured barriers in oxides by 0.42 eV on average (at worst 1.16 too low).", "barrier_eV": 0.91}, {"method": "HSE06", "program": "dft", "how": "r²SCAN's value, plus the change from r²SCAN to HSE06 in self-consistent single points, in 96 sites at 520 eV with one mean-value k-point.", "known_error": "It missed 5 measured barriers in oxides by 0.44 eV on average (at worst 1.17 too low).", "barrier_eV": 0.97}, {"method": "RPA+ on r²SCAN's orbitals", "program": "dft", "how": "r²SCAN's value, plus the change from r²SCAN to exact exchange with random-phase correlation and a local short-range correction, evaluated once on r²SCAN's orbitals. That is for the whole cell of 96 sites at 500 eV, without the cores' correlation, at the one k-point (½, ½, 0).", "known_error": "It missed 5 measured barriers in oxides by 0.47 eV on average (at worst 1.16 too low). Another k-point moved its change by up to 0.24 eV in a test with a small gap, and by 0.03 or less in four others.", "barrier_eV": 0.96, "each_run_with_its_scf": ["35.5 minutes on 32 vCPUs, with 32 GiB", "35.1 minutes on 32 vCPUs, with 31 GiB"]}, {"method": "RPA+ on HSE06's orbitals", "program": "dft", "how": "HSE06's value, plus the change from HSE06 to exact exchange with random-phase correlation and a local short-range correction, evaluated once on HSE06's orbitals. That is for the whole cell of 96 sites at 500 eV, without the cores' correlation, at the one k-point (½, ½, 0).", "known_error": "It missed 5 measured barriers in oxides by 0.47 eV on average (at worst 1.16 too low). Other k-points moved its change by up to 0.05 eV in five hops in Si and Ge.", "barrier_eV": 1.0, "each_run_with_its_scf": ["53.1 minutes on 60 vCPUs, with 42 GiB", "54.1 minutes on 60 vCPUs, with 42 GiB"]}, {"method": "CCSD(T) embedded in RPA+", "program": "dft", "how": "The value in RPA+ on HSE06's orbitals, plus the change when coupled cluster with singles, doubles and perturbative triples replaces it for 57 electrons on and around 1 Cu and 5 O, in the same cell and at the same k-point. It keeps about 8 to 11 virtual natural orbitals for each occupied one, with an MP2 correction for more. The rest of the crystal stays in RPA+.", "known_error": "It missed 5 measured barriers in oxides by 0.46 eV on average (at worst 1.13 too low). A larger region or more virtual orbitals moved it by up to 0.03 eV in five simple closed-shell hops.", "barrier_eV": 1.03, "each_run_with_its_scf_and_rpa": ["159.3 minutes on 60 vCPUs, with 88 GiB", "128.8 minutes on 60 vCPUs, with 93 GiB"]}], "warnings_in_those_runs": {"correlation_precision": "With these settings, the correlated method runs partly below double precision."}, "structures": {"about": "r²SCAN's places in the smaller cell, in Å, of the atoms near the change, at the minimum and then at the saddle, where like atoms are paired by nearness. The saddle needn't lie beside the minimum, so the arrows needn't show a single hop, and an atom's periodic image may be nearer to the guest than the place that is shown. A star marks CCSD(T)'s region.", "unit_cell_ang": [[3.778, 0.0, 0.0], [0.0, 3.778, 0.0], [0.0, 0.0, 9.583]], "supercell_ang": [[-7.556, -7.556, 0.0], [7.556, -7.556, 0.0], [0.0, 7.556, 9.583]], "atoms": ["Cu* 0.00 0.00 0.00 → -0.01 -0.85 -1.13", "O* 0.00 -1.87 0.35 → -0.01 -1.93 0.39", "O* 0.00 0.00 -2.76 → 0.02 0.07 -2.76", "O* -1.87 0.00 -0.34 → -1.89 0.00 -0.39", "O* 1.87 0.00 -0.34 → 1.71 -0.03 -0.44", "O* 0.00 1.87 0.35 → -0.02 1.90 0.40", "O -1.93 -1.88 -1.96 → -1.70 -1.85 -1.94", "O 1.93 -1.88 -1.96 → 1.90 -1.89 -1.99", "Ti -1.93 0.00 -2.43 → -2.03 0.09 -2.46", "Ti 1.99 -1.99 0.00 → 2.03 -1.99 0.06", "Ti 1.93 0.00 -2.43 → 2.05 0.07 -2.48", "Ti -2.00 -1.99 0.00 → -2.05 -1.96 0.10", "O 0.00 0.00 2.77 → 0.00 0.00 2.78", "Ti 1.99 1.99 0.00 → 1.87 1.90 0.01", "Ti -2.00 1.99 0.00 → -1.91 1.88 0.03", "Ti -0.01 -1.92 2.43 → 0.00 -1.90 2.41", "Ti -0.01 1.93 2.43 → -0.01 1.91 2.39"]}, "run_times": ["r²SCAN single point, in the DFT code, 2 runs (97 atoms): 19 to 24 s each on 16 vCPUs (AMD EPYC).", "HSE06 single point, in the DFT code, 2 runs (97 atoms): 136 to 142 s each on 16 vCPUs (AMD EPYC).", "RPA+ single point on r²SCAN's orbitals, in the DFT code, 2 runs (97 atoms): 2,108 to 2,135 s each on 32 vCPUs (AMD EPYC).", "RPA+ single point on HSE06's orbitals, in the DFT code, 2 runs (97 atoms): 3,190 to 3,249 s each on 60 vCPUs (Intel Xeon).", "CCSD(T) within RPA+ single point on HSE06's orbitals, in the DFT code, 2 runs (97 atoms): 7,727 to 9,559 s each on 60 vCPUs (Intel Xeon)."]}